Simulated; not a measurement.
{"material": "amorphous SiO₂/largely crystalline HfO₂ with an oxide layer of 75% V and 25% Tc", "family": "dipole layers between amorphous silica and largely crystalline hafnia", "design": {"dopant": "Tc", "codopant": "V", "share": 75}, "added_cations_1e14_per_cm2": {"Tc": 1.81, "V": 5.44}, "method": "Learned potentials made this structure. NEP89 quenched the two films, and PET-MAD relaxed them, and then, with every mass set to 25 u, melted the middle of the stack at 5000 K, held it at 3200 K for 4.5 ps, cooled it to 1400 K in 9 ps and then to 100 K, and relaxed it. r²SCAN at 500 eV (PAW, Γ point, dipole correction) then relaxed it for up to 12 steps, towards 0.12 eV/Å. Atoms tagged 0 stayed where the potentials put them, and those tagged 2 moved as one body. The undoped stacks' and crystalline oxides' values were calculated beforehand in the DFT code, with the same PAW files. A threshold shift is the vacuum step of a blank, which is the same stack with a layer of HfO₂, less this stack's. In trials with Tc alone, no chain of bonds joined the silica to the hafnia in 8 of 11 cells. The shift of such a cell is that of two separate faces with the oxide between them, and not of a bonded gate stack.", "check_against_measurements": "This method missed its check: for six elements, differences between mean shifts were 0.32 V off, where 0.25 was allowed and predicting no change gives 0.44. That supports a large change's direction, and not its size. The other quantities are unchecked. No measured shift was compared for Tc. No measured shift was compared for V.", "limits": "There is no silicon channel, gate metal or fixed charge, and the layer was put at the interface by hand. The potentials have no explicit long-range electrostatics. PET-MAD's energies favour large dipoles more than r²SCAN's do, so it probably exaggerates differences between layers. The slab's free faces can set its gap. The melt's height is fixed by an assumed volume for each oxide, which the added thickness mostly repeats.", "note": "This is one small glass. Its step scatters from glass to glass by 0.6 to 1.2 V, depending on the layer, so only the mean of many is a prediction. A state's shares are as the DFT code divides it among the atoms, and another division would give other shares.", "zero_of_the_shifts": "The blank only adds HfO₂ to HfO₂, which should shift nothing, yet its vacuum step lies 0.26 ± 0.05 V from that of the stack with no layer, for an unknown cause. So the zero of these shifts is unsure by about that much, and those from the blank were mostly more negative than the measured ones. This layer's mean shift is negative from the blank and positive from the stack with no layer, so the calculation doesn't show which way it moves a threshold.", "r2SCAN": {"vacuum_step_hafnia_less_silica_eV": 0.281, "slab_gap_eV": 0.377, "highest_filled_state_shares": {"O": 0.95, "Si": 0.0, "Hf": 0.05, "V": 0.0, "Tc": 0.0}, "lowest_empty_state_shares": {"O": 0.44, "Si": 0.0, "Hf": 0.01, "V": 0.2, "Tc": 0.35}, "threshold_shift_V": -2.122, "largest_force_left_eV_per_angstrom": 0.313, "dopants": {"Tc": {"effective_coordination_number": 3.82, "oxygen_bond_angstrom": 1.709, "share_of_its_oxygens_on_Si": 0.12, "share_of_its_oxygens_on_Hf": 0.12}, "V": {"effective_coordination_number": 3.71, "oxygen_bond_angstrom": 1.706, "share_of_its_oxygens_on_Si": 0.32, "share_of_its_oxygens_on_Hf": 0.36}}, "Si_O_Si_bridges": 44, "oxygens_on_one_Si": 8, "O_O_bonds": 0}, "structure_from_the_learned_potentials": {"cell_angstrom": [10.5, 10.5, 31.0], "elements": "O Si O Si O O Si Si O Si O Si O O O O Si O O O O Si Si O O O Si O O O O O Si O O O O Si O O O O Si O O Si Si Si O O O Si O O Si O O O O O O Si Si O O O O O Si Si Si Si O Hf O O Hf O O O Hf Hf O O O Hf O Hf O Hf O O Hf O O O O Hf O O O O O Hf Hf O O Hf Hf O O Hf Hf O Hf O O Hf O O O O O O O O Hf O Hf O Hf O O O O O O Hf O O O Hf Hf Hf V O V O V V O O O O V O O O O O O O O Tc V O Tc O O O O O O O", "tags": "001110000111110001010111100110010101011101101011111100110110000000000011112222222112121111212222121111112121222222222121111222211122121211112111111111111111111111111111111111", "positions_angstrom": [[10.264, 2.8, 5.599], [2.263, 7.018, 7.144], [4.571, 5.053, 13.345], [9.947, 8.423, 14.002], [4.129, 7.326, 11.061], [3.798, 2.827, 8.388], [10.419, 5.594, 7.639], [8.931, 3.667, 6.108], [3.517, 6.931, 6.14], [5.465, 7.992, 11.784], [3.714, 9.482, 9.88], [3.902, 2.475, 9.994], [10.259, 4.279, 12.049], [6.053, 9.223, 10.857], [2.628, 7.058, 8.724], [5.298, 7.05, 7.964], [6.586, 6.3, 8.556], [9.706, 9.813, 13.183], [7.691, 7.498, 8.622], [8.781, 6.384, 10.719], [1.378, 5.684, 6.96], [10.243, 0.671, 12.468], [4.16, 9.872, 13.755], [9.075, 2.693, 10.132], [0.194, 0.306, 10.957], [4.754, 1.205, 6.447], [3.985, 2.627, 6.784], [5.022, 1.301, 10.263], [1.148, 1.221, 13.074], [5.816, 10.239, 8.418], [1.142, 0.468, 6.229], [5.128, 8.714, 13.188], [9.658, 3.0, 8.669], [3.586, 0.343, 12.605], [2.437, 2.69, 6.236], [3.071, 2.944, 13.044], [10.167, 6.987, 8.415], [7.378, 5.734, 11.25], [4.201, 3.84, 10.864], [4.918, 0.318, 14.823], [7.506, 3.908, 5.322], [1.57, 8.415, 10.696], [5.165, 10.21, 9.905], [3.308, 9.922, 7.539], [9.145, 1.889, 12.525], [5.055, 7.336, 6.377], [0.494, 9.495, 10.079], [9.047, 7.42, 9.49], [6.396, 5.579, 9.975], [7.718, 4.258, 11.868], [9.517, 8.831, 10.047], [3.567, 4.309, 12.31], [1.452, 8.335, 6.635], [1.031, 9.946, 8.636], [3.024, 8.012, 10.041], [2.554, 1.865, 10.728], [5.306, 8.948, 6.153], [2.298, 5.336, 12.081], [6.593, 6.862, 12.132], [5.923, 6.235, 5.511], [10.247, 4.506, 8.821], [1.723, 9.815, 7.214], [6.281, 4.722, 6.083], [6.855, 5.044, 7.572], [4.933, 3.802, 6.155], [8.547, 2.899, 7.491], [9.44, 5.187, 6.418], [0.447, 2.175, 8.084], [0.943, 2.064, 6.514], [4.836, 10.209, 7.112], [2.554, 1.576, 12.35], [9.039, 3.278, 11.658], [7.078, 6.833, 16.942], [3.82, 9.197, 20.274], [0.607, 6.36, 25.615], [0.602, 8.802, 25.677], [9.357, 2.414, 25.254], [2.353, 6.409, 23.656], [4.103, 6.359, 25.613], [2.354, 1.162, 23.672], [2.353, 7.655, 25.245], [4.214, 3.976, 20.403], [2.286, 3.456, 20.316], [9.353, 9.134, 23.863], [7.55, 7.791, 21.888], [5.856, 2.414, 25.254], [3.961, 10.474, 21.997], [5.655, 1.128, 21.558], [4.085, 8.075, 18.461], [0.324, 3.807, 20.582], [5.851, 6.413, 23.656], [0.232, 10.136, 18.068], [0.606, 4.997, 24.138], [2.354, 3.88, 23.857], [7.605, 8.802, 25.678], [0.604, 3.559, 25.673], [8.136, 3.651, 18.013], [9.354, 7.658, 25.247], [9.274, 5.25, 19.932], [2.44, 9.758, 16.999], [7.567, 0.193, 21.989], [4.058, 2.436, 21.766], [6.055, 2.72, 20.335], [7.597, 4.058, 20.105], [4.104, 10.249, 24.154], [0.752, 10.487, 22.036], [9.357, 6.41, 23.66], [2.267, 7.074, 18.524], [7.605, 10.25, 24.157], [5.856, 3.885, 23.859], [7.606, 1.117, 25.631], [2.355, 2.412, 25.255], [0.604, 10.249, 24.155], [9.358, 3.88, 23.855], [7.608, 4.996, 24.136], [0.608, 1.115, 25.631], [4.102, 8.8, 25.675], [9.6, 1.002, 21.52], [4.106, 1.114, 25.63], [5.114, 1.366, 17.574], [4.413, 5.129, 21.927], [9.394, 5.569, 16.254], [0.403, 5.298, 21.935], [5.855, 9.138, 23.867], [7.608, 3.559, 25.669], [5.855, 1.166, 23.672], [5.854, 7.656, 25.245], [4.428, 7.882, 21.56], [9.26, 6.489, 21.565], [5.888, 5.17, 19.66], [4.104, 4.996, 24.138], [2.353, 9.135, 23.864], [7.558, 5.147, 21.89], [9.355, 1.161, 23.674], [9.717, 8.071, 20.512], [7.602, 6.362, 25.609], [9.064, 10.377, 19.98], [2.237, 1.491, 21.56], [0.58, 2.569, 22.121], [6.005, 9.355, 16.964], [4.104, 3.557, 25.671], [5.332, 6.554, 18.219], [7.515, 9.153, 20.359], [5.859, 6.616, 21.523], [2.026, 8.704, 15.845], [6.393, 7.543, 19.642], [0.732, 5.509, 12.896], [1.784, 1.876, 17.455], [1.457, 0.803, 18.568], [8.025, 6.53, 15.643], [0.057, 7.194, 13.091], [8.523, 7.894, 14.65], [2.053, 8.31, 19.993], [5.499, 3.252, 15.256], [9.933, 8.751, 18.846], [8.917, 2.779, 20.779], [9.872, 2.812, 15.989], [0.928, 4.973, 14.356], [0.543, 1.637, 19.831], [2.947, 9.039, 14.4], [3.523, 5.555, 18.94], [2.848, 0.52, 19.726], [5.762, 10.19, 20.114], [5.881, 0.436, 16.402], [5.394, 4.797, 14.929], [0.348, 8.787, 15.289], [9.612, 3.994, 17.129], [0.266, 7.4, 18.148], [8.378, 8.686, 18.325], [4.894, 5.631, 16.328], [7.432, 1.021, 16.138], [2.379, 7.166, 16.445], [0.434, 4.082, 18.22], [7.105, 5.437, 14.709]]}, "structure_after_r2SCAN": {"cell_angstrom": [10.5, 10.5, 31.0], "elements": "O Si O Si O O Si Si O Si O Si O O O O Si O O O O Si Si O O O Si O O O O O Si O O O O Si O O O O Si O O Si Si Si O O O Si O O Si O O O O O O Si Si O O O O O Si Si Si Si O Hf O O Hf O O O Hf Hf O O O Hf O Hf O Hf O O Hf O O O O Hf O O O O O Hf Hf O O Hf Hf O O Hf Hf O Hf O O Hf O O O O O O O O Hf O Hf O Hf O O O O O O Hf O O O Hf Hf Hf V O V O V V O O O O V O O O O O O O O Tc V O Tc O O O O O O O", "tags": "001110000111110001010111100110010101011101101011111100110110000000000011112222222112121111212222121111112121222222222121111222211122121211112111111111111111111111111111111111", "positions_angstrom": [[10.264, 2.8, 5.599], [2.263, 7.018, 7.144], [4.658, 4.93, 13.31], [9.951, 8.39, 14.01], [4.137, 7.322, 11.065], [3.798, 2.827, 8.388], [10.419, 5.594, 7.639], [8.931, 3.667, 6.108], [3.517, 6.931, 6.14], [5.483, 7.984, 11.778], [3.72, 9.473, 9.87], [3.887, 2.453, 9.993], [10.247, 4.26, 12.062], [6.067, 9.203, 10.831], [2.628, 7.058, 8.724], [5.298, 7.05, 7.964], [6.586, 6.3, 8.556], [9.704, 9.774, 13.182], [7.691, 7.498, 8.622], [8.78, 6.36, 10.701], [1.378, 5.684, 6.96], [10.231, 0.64, 12.474], [4.126, 9.788, 13.753], [9.078, 2.688, 10.129], [0.19, 0.293, 10.96], [4.754, 1.205, 6.447], [3.985, 2.627, 6.784], [5.016, 1.288, 10.268], [1.133, 1.196, 13.074], [5.816, 10.239, 8.418], [1.142, 0.468, 6.229], [5.19, 8.722, 13.176], [9.658, 3.0, 8.669], [3.56, 0.281, 12.611], [2.437, 2.69, 6.236], [3.076, 2.888, 13.048], [10.167, 6.987, 8.415], [7.379, 5.714, 11.24], [4.164, 3.824, 10.852], [4.806, 0.215, 14.889], [7.506, 3.908, 5.322], [1.577, 8.411, 10.693], [5.17, 10.201, 9.906], [3.308, 9.922, 7.539], [9.133, 1.86, 12.516], [5.055, 7.336, 6.377], [0.498, 9.488, 10.08], [9.047, 7.414, 9.49], [6.391, 5.572, 9.968], [7.709, 4.233, 11.852], [9.523, 8.822, 10.046], [3.567, 4.254, 12.321], [1.452, 8.335, 6.635], [1.031, 9.946, 8.636], [3.031, 8.007, 10.046], [2.547, 1.83, 10.731], [5.306, 8.948, 6.153], [2.303, 5.301, 12.181], [6.604, 6.846, 12.12], [5.923, 6.235, 5.511], [10.247, 4.506, 8.821], [1.723, 9.815, 7.214], [6.281, 4.722, 6.083], [6.855, 5.044, 7.572], [4.933, 3.802, 6.155], [8.547, 2.899, 7.491], [9.44, 5.187, 6.418], [0.447, 2.175, 8.084], [0.943, 2.064, 6.514], [4.836, 10.209, 7.112], [2.547, 1.523, 12.355], [9.03, 3.252, 11.663], [6.647, 6.926, 16.598], [3.843, 8.607, 20.122], [0.602, 5.682, 25.497], [0.597, 8.124, 25.558], [9.352, 1.736, 25.135], [2.348, 5.731, 23.538], [4.097, 5.681, 25.495], [2.349, 0.484, 23.554], [2.348, 6.977, 25.127], [4.204, 3.31, 20.279], [2.262, 2.857, 20.148], [9.348, 8.456, 23.745], [7.55, 7.132, 21.767], [5.851, 1.736, 25.136], [3.953, 9.812, 21.861], [5.654, 0.464, 21.462], [4.152, 7.49, 18.297], [0.321, 3.158, 20.468], [5.845, 5.735, 23.537], [0.404, 9.41, 17.972], [0.601, 4.318, 24.02], [2.349, 3.202, 23.738], [7.6, 8.124, 25.56], [0.599, 2.88, 25.554], [8.017, 3.151, 17.864], [9.349, 6.98, 25.128], [9.243, 4.603, 19.787], [2.687, 9.533, 16.902], [7.584, -0.48, 21.85], [4.042, 1.78, 21.627], [6.075, 2.051, 20.268], [7.575, 3.394, 20.042], [4.099, 9.57, 24.036], [0.752, 9.828, 21.893], [9.352, 5.732, 23.541], [2.302, 6.507, 18.353], [7.6, 9.572, 24.038], [5.85, 3.206, 23.741], [7.6, 0.438, 25.513], [2.35, 1.734, 25.136], [0.599, 9.57, 24.037], [9.353, 3.202, 23.736], [7.602, 4.318, 24.017], [0.602, 0.437, 25.513], [4.097, 8.122, 25.556], [9.589, 0.335, 21.397], [4.1, 0.436, 25.512], [5.146, 1.834, 17.359], [4.405, 4.466, 21.797], [9.088, 5.499, 16.568], [0.38, 4.636, 21.809], [5.85, 8.46, 23.748], [7.603, 2.881, 25.551], [5.85, 0.488, 23.554], [5.848, 6.978, 25.127], [4.454, 7.229, 21.339], [9.248, 5.827, 21.457], [5.871, 4.508, 19.56], [4.099, 4.318, 24.019], [2.348, 8.457, 23.745], [7.565, 4.477, 21.781], [9.35, 0.483, 23.555], [9.699, 7.396, 20.372], [7.597, 5.684, 25.491], [9.103, 9.688, 19.827], [2.224, 0.83, 21.459], [0.562, 1.913, 21.992], [5.798, 9.702, 17.29], [4.098, 2.879, 25.552], [5.328, 5.926, 18.133], [7.547, 8.486, 20.228], [5.851, 5.949, 21.425], [2.093, 8.529, 15.784], [6.499, 6.852, 19.473], [0.702, 5.482, 12.933], [1.635, 1.374, 17.325], [1.485, 0.249, 18.436], [7.911, 6.541, 15.653], [0.032, 7.162, 13.071], [8.53, 7.852, 14.667], [2.079, 7.718, 19.819], [5.938, 2.884, 14.718], [9.99, 8.082, 18.731], [8.923, 2.095, 20.588], [9.611, 2.919, 15.662], [0.807, 4.965, 14.41], [0.542, 0.988, 19.708], [2.93, 8.846, 14.276], [3.531, 4.976, 18.763], [2.895, -0.034, 19.577], [5.792, 9.534, 20.008], [5.805, 0.611, 16.398], [5.648, 4.448, 14.727], [0.394, 8.723, 15.264], [9.42, 3.788, 17.067], [0.298, 6.687, 18.078], [8.478, 8.013, 18.086], [5.102, 4.879, 16.264], [7.412, 0.937, 16.043], [2.363, 6.95, 16.311], [0.339, 3.604, 17.977], [7.258, 5.365, 14.594]]}, "run_times": ["melt and quench of 2 cells with the learned potential PET-MAD, 64 runs (174 atoms): 2,580 to 5,944 s each on 4 vCPUs (AMD EPYC, Intel Xeon).", "r²SCAN relaxation, 127 runs (174 atoms): 127 to 1,290 s each on 16 vCPUs (AMD EPYC, Intel Xeon).", "HSE06 single point, 4 runs (174 atoms): 1,443 to 2,003 s each on 16 vCPUs (Intel Xeon)."]}